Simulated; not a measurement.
{"formula": "Y4Zn3Sn", "space_group": "R-3m", "property": "electric field gradients and quadrupole couplings", "method": {"name": "r²SCAN", "program": "dft", "known_error": "In our tests on 74 crystals, 83 quadrupole couplings of various elements lay typically 10% from the measured ones, and within 25% four times in five, though small ones can be far off."}, "notes": ["The gradients are for atoms at rest. Vzz is the tensor's principal value of largest size. A coupling is the size of eQVzz/h, for the isotope's tabulated quadrupole moment Q (Stone, IAEA, INDC(NDS)-0833, 2021). A site's number counts its element's sites in the structure's order.", "Spin–orbit coupling is left out, which can move the gradients at and beside Sn. In our tests it moved some heavy elements' by next to nothing, and Bi's in Bi₂Se₃ by over half."], "caution": "Some of these results are doubtful; see the notes after them.", "values": {"sites": {"Y1": {"Vzz_1e21_V_per_m2": -1.12, "asymmetry": 0.0}, "Y2": {"Vzz_1e21_V_per_m2": 2.17, "asymmetry": 0.0}, "Zn1": {"Vzz_1e21_V_per_m2": 0.29, "asymmetry": 0.0, "Vzz_axis": "along c (towards a neighbouring Y)", "isotope": "67Zn", "quadrupole_coupling_size_MHz": 0.858, "highest_NQR_line_MHz": 0.257}, "Zn2": {"Vzz_1e21_V_per_m2": 1.76, "asymmetry": 0.0, "Vzz_axis": "along c (towards a neighbouring Y)", "isotope": "67Zn", "quadrupole_coupling_size_MHz": 5.2, "highest_NQR_line_MHz": 1.56}, "Sn": {"Vzz_1e21_V_per_m2": 1.36, "asymmetry": 0.0}}}, "structure": {"cell": {"a": 5.095, "c": 25.252}, "sites": [["Y", "6c", 0, 0, 0.121], ["Y", "6c", 0, 0, 0.3716], ["Zn", "3a", 0, 0, 0], ["Zn", "6c", 0, 0, 0.2549], ["Sn", "3b", 0, 0, 0.5]], "relaxed_in": "r²SCAN", "starting_structure": "a calculated one from the Alexandria database"}, "ground_state": {"method": "r²SCAN", "program": "dft", "energy_above_hull_meV_per_atom": 71, "magnetic_order": "none"}, "notes_on_the_results": {"notes": ["At Y1, Y2 and Sn, a coarser mesh of k-points may change the gradient by up to a quarter, or by 0.04 × 10²¹ V/m² where it is small."]}, "run_times": {"this_property": ["r²SCAN single point with electric field gradients, 2 runs (8 atoms): 8 s (1,323 k-points) and 12 s (2,048 k-points) on 16 vCPUs (AMD EPYC)."]}}